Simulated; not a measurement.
{"formula": "SrSn3", "space_group": "R-3m", "property": "relaxed structure and formation energy", "method": {"name": "r²SCAN", "program": "dft", "known_error": "On alloys and other crystals with few anions or none in our tests, it missed measured formation enthalpies by 0.05 eV per atom and volumes by 1.5% on average. Its competing phases and elements may have used one too. Put on one zero, their energies agreed within 0.13 meV per atom in nine of ten, but about one magnetic run in fifty ended in another state."}, "notes": ["A learned potential took the relaxation's first steps, and DFT finished it. No distortion of lower symmetry was looked for, except any that an order of spins or orbitals brings, so the crystal may be unstable against one.", "The values with spin–orbit coupling rest on a further run, with no atom moved. All the others leave it out.", "The hull is built from a list of measured and predicted phases of these elements, in the same method. Most of those were relaxed by a learned potential and then loosely by DFT, which in a few left the potential's cell as it was.", "The states at the Fermi level are averaged over about 0.1 eV.", "A label such as Sr1 counts that element's sites, in the structure's order.", "r²SCAN puts grey tin, the reference for Sn, about 0.1 eV per atom too far below white tin, the metal (against the real difference in Mehl et al., arXiv:2010.07168). So a metal's formation energy can be about 0.1 eV too high for each Sn atom, as our fit to measured intermetallics also finds, with a wide scatter. That changes its energy above the hull only where elemental Sn is a competing phase."], "values": {"formation_energy_eV_per_atom": -0.39, "energy_above_hull_meV_per_atom": 63, "cohesive_energy_eV_per_atom": 3.28, "band_gap_eV": 0.0, "states_at_fermi_level_per_eV_per_atom": 0.41, "unenhanced_sommerfeld_coefficient_mJ_per_K2_per_mol_of_atoms": 0.96, "density_g_per_cm3": 6.21, "volume_Å3_per_atom": 29.69, "magnetic_order": "none", "formation_energy_with_spin_orbit_eV_per_atom": -0.39, "band_gap_with_spin_orbit_eV": 0.0, "states_at_fermi_level_with_spin_orbit_per_eV_per_atom": 0.41, "dimensions_of_bonding": 3, "is_polar": false, "nearest_neighbours_Å": {"Sn–Sn": 3.01, "Sr–Sn": 3.47}, "neighbours": {"Sr1": "12 Sn (3 at 3.47, 6 at 3.53 and 3 at 3.66 Å) [anticuboctahedron]", "Sr2": "12 Sn (6 at 3.48, 3 at 3.56 and 3 at 3.62 Å) [cuboctahedron]", "Sn1": "4 Sn (2 at 3.01 and 2 at 3.16 Å) and 4 Sr (1 at 3.47, 2 at 3.53 and 1 at 3.62 Å)", "Sn2": "4 Sn (2 at 3.16 and 2 at 3.23 Å) and 4 Sr (2 at 3.48, 1 at 3.56 and 1 at 3.66 Å)"}, "lowest_mixture_of_other_formulas": [{"formula": "SrSn2", "space_group": "P6_3mc", "share_of_atoms": 0.75, "formation_energy_eV_per_atom": -0.604, "structure_is_by_analogy": true}, {"formula": "Sn", "share_of_atoms": 0.25}], "energy_above_that_mixture_meV_per_atom": 63}, "structure": {"cell": {"a": 6.918, "c": 34.377}, "sites": [["Sr", "6c", 0, 0, 0.138], ["Sr", "6c", 0, 0, 0.2969], ["Sn", "18h", 0.1451, 0.8549, 0.4519], ["Sn", "18h", 0.1556, 0.8444, 0.0464]], "relaxed_in": "r²SCAN", "before_relaxation": {"source": "a calculated one from the Materials Project", "space_group": "R-3m", "cell": {"a": 6.923, "c": 34.555}, "sites": [["Sr", "6c", 0, 0, 0.1389], ["Sr", "6c", 0, 0, 0.2978], ["Sn", "18h", 0.1454, 0.8546, 0.4518], ["Sn", "18h", 0.1544, 0.8456, 0.0476]]}}, "notes_on_the_results": {"notes": ["The formation energy is relative to fcc Sr (ferromagnetic in r²SCAN, unlike the real metal; the moments lower it by about 8 meV per atom) and grey Sn.", "Another structure of this formula, one from the Materials Project in space group P6_3/mmc, lies 5 meV per atom above the crystal, which counts as a tie, and has nearly the same volume.", "The relaxed crystal is itself among the listed phases, one from the Materials Project, and the Materials Project or the COD lists a sample in its space group.", "No moments survive from a start with parallel spins."]}, "run_times": {"relaxation_and_ground_state": ["r²SCAN single point, 3 runs (16 atoms): from 10 s (75 k-points, light settings) to 15 s (75 k-points, spin-polarised, light settings) on 4 vCPUs (AMD EPYC), summing to 38 s.", "r²SCAN single point (16 atoms, 196 k-points): 9 s on 16 vCPUs (AMD EPYC).", "r²SCAN relaxation (16 atoms, 108 k-points, 9 steps): 17 s on 16 vCPUs (AMD EPYC).", "r²SCAN single point with band energies (16 atoms, 108 k-points, bands at 68 k-points): 16 s on 16 vCPUs (AMD EPYC).", "r²SCAN single point with density of states (16 atoms, 49 k-points, 392-point k-mesh for the density of states): 11 s on 16 vCPUs (AMD EPYC).", "r²SCAN+SOC single point with density of states (16 atoms, 49 k-points, 392-point k-mesh for the density of states): 35 s on 16 vCPUs (AMD EPYC).", "Together these used 26 vCPU-minutes."]}}